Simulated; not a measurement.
{"step": "BF2* → BF* + F*", "face": "Mo(111)", "about": "Part of a network of reactions for the thermal atomic layer deposition of Mo on itself. The slab was cut from the crystal at rev-vdW-DF2's lattice (a = 3.149 Å), and is 9.7 Å thick, with its lowest 50% of atoms held. In rev-vdW-DF2 its surface energy is 8% above that of the lowest face that was tried, (110). In rev-vdW-DF2's tests of this slab with Cl, CO and an adatom, a finer k-mesh than the energies' moved an energy of adsorption by up to 0.03 eV (1.5%), a wider cell (where the site was the same) by 0.010 eV (0.6%), and more held layers by 0.06 eV (3.7%), where the percentages are of those energies' mean size.", "method": "Plane-wave PAW DFT in our DFT code. rev-vdW-DF2 made the structures and vibrations, from starts that learned potentials proposed, and r²SCAN+rVV10, optB88-vdW and RPBE are single points on those structures. optB88-vdW is close kin to rev-vdW-DF2, so their agreement shows little, and RPBE has no dispersion, so it binds large fragments too weakly. A star marks what is adsorbed. Each fragment is alone in its cell on a clean face, where a film that grows is crowded and rough. Energies are electronic, with no zero-point energy unless they say so. The slab is Mo84, with its lowest 42 atoms held, in a cell of 1.20 nm² by 25 Å, with a dipole correction. Its k-mesh is 2×2 shifted for structures and 3×3 shifted for energies, which are extrapolated from a Gaussian smearing of 0.2 eV. Each energy had a search for lower electronic states. rev-vdW-DF2's also tested for a magnet, and the other methods have spin only where it found one. Wavenumbers are with the slab held still, so by the reduced mass the stretch of a bond to one of its atoms is too low, by up to about half where that atom is much the lighter. Reactants and products are each at their lowest found, and apart, from runs that aren't among those timed here. Atoms count as bonded within 1.22 times the sum of their covalent radii plus 0.1 Å, and hollows of different stacking aren't told apart.", "search": "The learned potential PET-MAD began 18 scans and 40 guesses with the bonds half made, and refined the lowest, which it also tried at 24 other places. Another learned potential climbed from 32 copies of the lowest tops. DFT tried 3 of the lowest paths, and a lower one may exist. Moves between sites and conformers are taken to be faster than the step. One calculator jumped between all these structures, which is the likely cause of any warning on its trajectory's energy.", "known_errors": ["Against 15 barriers of small molecules on Ru, Rh, Ir and NiAl, derived from measurements (three are those of functionals that match molecular beams, one of them RPBE), the mean absolute error was 0.41 eV (46% of the mean size) in rev-vdW-DF2, 0.50 (55%) in r²SCAN+rVV10, 0.35 (39%) in optB88-vdW and 0.16 (18%) in RPBE. On average rev-vdW-DF2 put the 7 from the gas 0.56 eV (77%) too low, the 5 splittings on the surface 0.29 eV (31%) too low and the 3 recombinations 0.28 eV (22%) too high. In rev-vdW-DF2, 29 differences between them of over 0.2 eV (0.87 on average) were 58% off, and 86% had the right sign. So rev-vdW-DF2 missed our pass mark (0.2 eV and 25%, with differences under 50% off and 85% right in sign). RPBE met it. Trends between faces are barely tested. No measured case had a halogen, a precursor or a large ligand, or was on Mo or a silicide.", "A random 162 steps were searched again on PET-MAD alone, about three times as hard and from another seed. In rev-vdW-DF2 its top was over 0.1 eV lower (about 14% of a typical barrier) in 24, and that much higher in 11. Only 10 of the lower ones were converged saddles that lead to the products, and those were at most 0.5 eV lower.", "As a test of the program alone, VASP made r²SCAN+rVV10 single points on the same structures for 1099 steps of smaller fragments without spin. Its barriers differed from our DFT code's by a mean 0.004 eV (0.6% of their mean size), and by at most 0.03."], "outcome": "The top is a saddle that was converged on DFT's forces, with a negative curvature along its mode. DFT relaxations from its two sides gave the structures before and after it. Those could stop at 0.05 eV/Å, so either may be a shelf and no true minimum.", "top_above_the_reactants_eV": {"rev-vdW-DF2": 0.43, "r²SCAN+rVV10": 0.46, "optB88-vdW": 0.5, "RPBE": 0.5, "range": "0.07 eV, 15% of their mean size (0.07 eV without RPBE)"}, "reaction_energy_eV": {"rev-vdW-DF2": -0.37, "r²SCAN+rVV10": -0.29, "optB88-vdW": -0.32, "RPBE": -0.49, "range": "0.20 eV, 54% of their mean size (0.08 eV without RPBE)", "signs": "agree"}, "rates": {"about": "By transition-state theory, at kT/h over the highest in free energy of the top and the two sides, with no tunnelling, diffusion or count of equivalent paths. Where two fragments meet, a constant is per site, and is to be multiplied by both coverages. The adsorbate's atoms vibrate harmonically on a rigid slab, with imaginary modes and those under 50 cm⁻¹ raised to that, which understates the entropy of what is loosely bound.", "°C": [200, 300, 400], "forward": {"rev-vdW-DF2_zero_point_change_to_the_top_eV": -0.05, "rev-vdW-DF2_prefactor_over_the_top_at_300_°C_per_s": "6.8e+12", "log10_rate_constant_per_s": {"rev-vdW-DF2": [8.8, 9.5, 10.1], "r²SCAN+rVV10": [8.5, 9.3, 9.9], "optB88-vdW": [8.0, 8.9, 9.5], "RPBE": [8.1, 8.9, 9.6], "range": [0.8, 0.6, 0.6], "range_without_RPBE": [0.8, 0.6, 0.6]}}, "backward": {"rev-vdW-DF2_zero_point_change_to_the_top_eV": 0.0, "rev-vdW-DF2_prefactor_over_the_top_at_300_°C_per_s": "5.8e+11", "log10_rate_constant_per_s": {"rev-vdW-DF2": [3.2, 4.7, 5.7], "r²SCAN+rVV10": [3.8, 5.2, 6.1], "optB88-vdW": [3.0, 4.5, 5.6], "RPBE": [1.3, 3.1, 4.4], "range": [2.5, 2.1, 1.7], "range_without_RPBE": [0.8, 0.7, 0.5]}}}, "in_rev-vdW-DF2": {"apart": {"BF2*": "F to 1 Mo (×2); B to 3 Mo", "BF*": "B to 4 Mo", "F*": "F to 1 Mo"}, "along_the_path": {"before": {"eV_against_the_top_on_the_structures_mesh": -0.29, "parting_F1–B2_Å": 1.44, "bonded": "F to 1 Mo (×2); B to 3 Mo"}, "top": {"eV_against_the_top_on_the_structures_mesh": 0.0, "parting_F1–B2_Å": 1.9, "bonded": "F to 1 Mo; B to 4 Mo"}, "after": {"eV_against_the_top_on_the_structures_mesh": -0.79, "parting_F1–B2_Å": 3.57, "bonded": "F to 1 Mo; B to 4 Mo"}}, "at_the_top": {"bonds_to_the_slab_Å": {"F1–Mo(s)": [2.04], "B2–Mo(s)": [2.17, 2.61, 2.66, 2.81]}, "own_bonds_Å": {"F1–B2": 1.9, "B2–F3": 1.37}, "bader_charge_e": -1.03, "bader_charges_e": {"F1": -0.71, "B2": 0.55, "F3": -0.87}, "work_function_eV": {"clean": 4.27, "with_it": 4.53}, "d_band_centre_of_the_bonded_atoms_when_clean_eV": -0.17, "largest_move_of_a_slab_atom_Å": 0.08, "wavenumbers_cm-1": "317i 70 77 137 232 257 350 482 1048", "structure_Å": "F1 0.00 0.00 1.78; B2 -1.58 -0.24 0.75; F3 -2.29 -0.59 1.88; Mo(s) 0.97 -0.54 0.06; Mo(s) -1.58 -0.06 -1.41; Mo(s) -0.74 -2.49 -0.70; Mo(s) -3.33 -2.04 0.02"}}, "run_times": ["a search for a fragment's poses with the learned potential PET-MAD (87 atoms): 600 s on 16 vCPUs (AMD EPYC).", "a search for a step's saddles with the learned potential PET-MAD (87 atoms): 743 s on 16 vCPUs (AMD EPYC).", "rev-vdW-DF2 search for a saddle and its ends in our DFT code, with the learned potential PET-MAD choosing the steps (87 atoms): 2,720 s on 16 vCPUs (Intel Xeon).", "rev-vdW-DF2 relaxation of a slab in our DFT code (84 atoms): 71 s on 16 vCPUs (Intel Xeon).", "rev-vdW-DF2 single point on a slab in our DFT code, with a search for lower electronic states, 3 runs (84 to 87 atoms): 55 to 929 s each on 16 vCPUs (AMD EPYC, Intel Xeon).", "r²SCAN+rVV10 single point on a slab in our DFT code, with a search for lower electronic states, 2 runs (84 to 87 atoms): 183 to 332 s each on 16 vCPUs (AMD EPYC).", "optB88-vdW single point on a slab in our DFT code, with a search for lower electronic states, 2 runs (84 to 87 atoms): 81 to 82 s each on 16 vCPUs (AMD EPYC, Intel Xeon).", "RPBE single point on a slab in our DFT code, with a search for lower electronic states, 2 runs (84 to 87 atoms): 122 to 168 s each on 16 vCPUs (AMD EPYC, Intel Xeon).", "searches for saddles and their ends with a learned potential, and not DFT (87 atoms): 14 s on one shared H100.", "rev-vdW-DF2 force constants of an adsorbate by finite differences in our DFT code (87 atoms): 668 s on 16 vCPUs (Intel Xeon)."]}